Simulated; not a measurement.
{"series": "Permittivity and gap: Ruddlesden–Popper Sr₄Ti₃O₁₀ with n times 1 Sn for Ti, in the lowest arrangement found, stress-free", "what_changes": "the share", "about": "These values are gathered from the members' own records, and the series may have further members that aren't given here. A pair of members is compared in the methods that have both. The methods disagree on it if two put it in opposite orders, each by more than any stated margin, and it's otherwise too close to tell if one is within that margin. Signs are counted likewise. A percentage is null where the mean size is within the margin. Agreement between methods doesn't show that they're right.", "quantities": [{"quantity": "1000 over the mean static permittivity", "methods_and_checks": [{"for": ["n = 0"], "about": "DFT in VASP at 0 K, in small ordered cells, from structures that the learned potential PET-MAD proposed. Each functional has its own relaxations. A ferroelectric cell's permittivity is that of one frozen domain. So a dopant or strain that makes it more polar can lower it here, and yet raise it at room temperature, by bringing the Curie point nearer. No such permittivity has a check against measurements. Of the checks against measurements that bear on such cells, r²SCAN+rVV10 passed 2 and missed 2, as the members' records say."}, {"for": ["n = 1 in 2 formula units, Sr₈Ti₅SnO₂₀", "n = 2 in 2 formula units, Sr₈Ti₄Sn₂O₂₀"], "about": "DFT in VASP at 0 K, in small ordered cells, from structures that the learned potential PET-MAD proposed. Each functional has its own relaxations. A ferroelectric cell's permittivity is that of one frozen domain. So a dopant or strain that makes it more polar can lower it here, and yet raise it at room temperature, by bringing the Curie point nearer. No such permittivity has a check against measurements. Of the checks against measurements that bear on such cells, r²SCAN+rVV10 passed 2 and missed 3, as the members' records say. It missed the check of changes with doping and alloying. A doped cell is one arrangement in one shape of cell, either of which can decide the sign of a change."}], "members": [{"member": "n = 0", "note": "Its own record lists a doubt.", "r²SCAN+rVV10": 5.4, "PBEsol": 2.0, "LDA": 6.7}, {"member": "n = 1 in 2 formula units, Sr₈Ti₅SnO₂₀", "r²SCAN+rVV10": 10.9, "PBEsol": 8.8, "LDA": 13.7}, {"member": "n = 2 in 2 formula units, Sr₈Ti₄Sn₂O₂₀", "note": "As the cell repeats, its added Sn atoms form endless sheets of sites under 4 Å apart. Its own record lists a doubt.", "r²SCAN+rVV10": 9.3, "PBEsol": 10.8, "LDA": 14.0}], "agreement": {"margin": 0.3, "all methods": {"on_each_member's_sign": {"agree": 3, "disagree": 0}, "on_each_pair's_order": {"agree": 2, "disagree": 1}}, "PBEsol against r²SCAN+rVV10": {"on_each_member's_sign": {"agree": 3, "disagree": 0}, "on_each_pair's_order": {"agree": 2, "disagree": 1}, "mean_difference": -1.33, "mean_absolute_difference_as_percent_of_the_mean_size": 27.3, "mean_absolute_difference_in_changes_between_members_as_percent_of_their_mean_size": 89.1}, "LDA against r²SCAN+rVV10": {"on_each_member's_sign": {"agree": 3, "disagree": 0}, "on_each_pair's_order": {"agree": 2, "disagree": 0, "too_close_to_tell": 1}, "mean_difference": 2.93, "mean_absolute_difference_as_percent_of_the_mean_size": 34.4, "mean_absolute_difference_in_changes_between_members_as_percent_of_their_mean_size": 61.8}}}, {"quantity": "the permittivity between fields of ±1 MV/cm along the most polarisable axis", "methods_and_checks": [{"for": ["n = 0"], "about": "DFT in VASP at 0 K, in small ordered cells, from structures that the learned potential PET-MAD proposed. Each functional has its own relaxations. Of the checks against measurements that bear on such cells, r²SCAN+rVV10 passed none and missed 1, as the members' records say."}, {"for": ["n = 1 in 2 formula units, Sr₈Ti₅SnO₂₀", "n = 2 in 2 formula units, Sr₈Ti₄Sn₂O₂₀"], "about": "DFT in VASP at 0 K, in small ordered cells, from structures that the learned potential PET-MAD proposed. Each functional has its own relaxations. Of the checks against measurements that bear on such cells, r²SCAN+rVV10 passed none and missed 1, as the members' records say. A doped cell is one arrangement in one shape of cell, either of which can decide the sign of a change."}], "members": [{"member": "n = 0", "note": "Its own record lists a doubt.", "r²SCAN+rVV10": 147.0, "PBEsol": 172.0, "LDA": 135.0}, {"member": "n = 1 in 2 formula units, Sr₈Ti₅SnO₂₀", "r²SCAN+rVV10": 94.7, "PBEsol": 110.0, "LDA": 83.7}, {"member": "n = 2 in 2 formula units, Sr₈Ti₄Sn₂O₂₀", "note": "As the cell repeats, its added Sn atoms form endless sheets of sites under 4 Å apart. Its own record lists a doubt.", "r²SCAN+rVV10": 102.0, "PBEsol": 117.0, "LDA": 85.8}], "agreement": {"margin": 4.0, "all methods": {"on_each_member's_sign": {"agree": 3, "disagree": 0}, "on_each_pair's_order": {"agree": 2, "disagree": 0, "too_close_to_tell": 1}}, "PBEsol against r²SCAN+rVV10": {"on_each_member's_sign": {"agree": 3, "disagree": 0}, "on_each_pair's_order": {"agree": 3, "disagree": 0}, "mean_difference": 18.4, "mean_absolute_difference_as_percent_of_the_mean_size": 16.1, "mean_absolute_difference_in_changes_between_members_as_percent_of_their_mean_size": 19.1}, "LDA against r²SCAN+rVV10": {"on_each_member's_sign": {"agree": 3, "disagree": 0}, "on_each_pair's_order": {"agree": 2, "disagree": 0, "too_close_to_tell": 1}, "mean_difference": -13.1, "mean_absolute_difference_as_percent_of_the_mean_size": 11.4, "mean_absolute_difference_in_changes_between_members_as_percent_of_their_mean_size": 9.9}}}, {"quantity": "the gap, in eV", "methods_and_checks": [{"for": ["n = 0"], "about": "DFT in VASP at 0 K, in small ordered cells, from structures that the learned potential PET-MAD proposed. Each functional has its own relaxations, but for the hybrids and any G₀W₀, which are on the r²SCAN+rVV10 structures. Of the checks against measurements that bear on such cells, HSE06 passed 1 and missed none, as the members' records say."}, {"for": ["n = 1 in 2 formula units, Sr₈Ti₅SnO₂₀", "n = 2 in 2 formula units, Sr₈Ti₄Sn₂O₂₀"], "about": "DFT in VASP at 0 K, in small ordered cells, from structures that the learned potential PET-MAD proposed. Each functional has its own relaxations, but for the hybrids and any G₀W₀, which are on the r²SCAN+rVV10 structures. Of the checks against measurements that bear on such cells, HSE06 passed 1 and missed none, as the members' records say. A doped cell is one arrangement in one shape of cell, either of which can decide the sign of a change."}], "members": [{"member": "n = 0", "note": "Its own record lists a doubt.", "r²SCAN+rVV10": 2.27, "PBEsol": 1.87, "LDA": 1.88, "HSE06": 3.4, "dielectric-dependent hybrid": 3.45}, {"member": "n = 1 in 2 formula units, Sr₈Ti₅SnO₂₀", "r²SCAN+rVV10": 2.35, "PBEsol": 1.94, "LDA": 1.94, "HSE06": 3.49, "dielectric-dependent hybrid": 3.66}, {"member": "n = 2 in 2 formula units, Sr₈Ti₄Sn₂O₂₀", "note": "As the cell repeats, its added Sn atoms form endless sheets of sites under 4 Å apart. Its own record lists a doubt.", "r²SCAN+rVV10": 2.38, "PBEsol": 2.03, "LDA": 1.98, "HSE06": 3.53, "dielectric-dependent hybrid": 3.77}], "agreement": {"margin": 0.02, "all methods": {"on_each_member's_sign": {"agree": 3, "disagree": 0}, "on_each_pair's_order": {"agree": 3, "disagree": 0}}, "PBEsol against r²SCAN+rVV10": {"on_each_member's_sign": {"agree": 3, "disagree": 0}, "on_each_pair's_order": {"agree": 3, "disagree": 0}, "mean_difference": -0.387, "mean_absolute_difference_as_percent_of_the_mean_size": 16.6, "mean_absolute_difference_in_changes_between_members_as_percent_of_their_mean_size": 54.5}, "LDA against r²SCAN+rVV10": {"on_each_member's_sign": {"agree": 3, "disagree": 0}, "on_each_pair's_order": {"agree": 3, "disagree": 0}, "mean_difference": -0.4, "mean_absolute_difference_as_percent_of_the_mean_size": 17.1, "mean_absolute_difference_in_changes_between_members_as_percent_of_their_mean_size": 18.2}, "HSE06 against r²SCAN+rVV10": {"on_each_member's_sign": {"agree": 3, "disagree": 0}, "on_each_pair's_order": {"agree": 3, "disagree": 0}, "mean_difference": 1.14, "mean_absolute_difference_as_percent_of_the_mean_size": 48.9, "mean_absolute_difference_in_changes_between_members_as_percent_of_their_mean_size": 18.2}, "dielectric-dependent hybrid against r²SCAN+rVV10": {"on_each_member's_sign": {"agree": 3, "disagree": 0}, "on_each_pair's_order": {"agree": 3, "disagree": 0}, "mean_difference": 1.29, "mean_absolute_difference_as_percent_of_the_mean_size": 55.4, "mean_absolute_difference_in_changes_between_members_as_percent_of_their_mean_size": 190.9}}}]}